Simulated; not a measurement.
{"formula": "MgF2", "space_group": "Pbcn", "property": "Bader charges", "method": {"name": "r²SCAN, with Bader's analysis of the density", "program": "our DFT code", "known_error": "In our tests on over 100 crystals, our DFT code's and VASP's mean charges of an element differed by 0.01 e in the median, and by about 0.3 e at most, in perchlorates, where our DFT code's match a calculation with all the electrons."}, "notes": ["A Bader charge is not an oxidation state: in a salt it's usually smaller, and in an alloy it also counts how the atoms share the space.", "Our own script averages the atoms' charges, and gives any maximum of the density on a bond between two like atoms of a non-metal or metalloid to those atoms.", "The remaining notes are on the crystal's structure and ground state.", "The gap of a halide in r²SCAN is typically 25 to 35% too narrow, by our tests."], "structure": {"cell": {"a": 4.582, "b": 5.554, "c": 5.045}, "sites": [["Mg", "4c", 0, 0.1565, 0.25], ["F", "8d", 0.2297, 0.1151, 0.5822]], "relaxed_in": "r²SCAN", "starting_structure": "a calculated one from the Materials Cloud three-dimensional crystals database, as copied in the data set Massive Atomic Diversity"}, "values": {"mean_charges_e": {"Mg": 1.8, "F": -0.9}, "mean_basin_volumes_Å3": {"Mg": 4.5, "F": 13.8}}, "ground_state": {"method": "r²SCAN", "program": "our DFT code", "energy_above_hull_meV_per_atom": 7, "magnetic_order": "none"}, "notes_on_the_results": {"notes": ["The remaining notes are on the crystal's structure and ground state.", "The crystal lies 7 meV per atom above another structure of this formula, one from the Materials Project in space group P4_2/mnm."]}, "run_times": {"this_property": ["Our DFT code, r²SCAN single point with Bader charges (12 atoms, 300 k-points): 8 s on 4 vCPUs (AMD EPYC)."]}}